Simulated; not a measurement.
{"series": "surface segregation, as the face changes (dopant: Zn; its sublattice: cation sites; crystal: InAs; cover: none)", "what_changes": "the face", "about": "These values are gathered from the members' own records, and the series may have further members that aren't given here. A pair of members is compared in the methods that have both. The methods disagree on it if two put it in opposite orders, each by more than any stated margin, and it's otherwise too close to tell if one is within that margin. Signs are counted likewise. A percentage is null where the mean size is within the margin. Agreement between methods doesn't show that they're right.", "quantities": [{"quantity": "the segregation energy from a deep layer to the lowest site in the outermost layer of the atoms that it replaces, with any cover left in place, in eV", "methods_and_checks": ["Plane-wave PAW DFT on slabs in the DFT code, with no zero-point terms. The structures were relaxed with r²SCAN+rVV10, and any other method is a single point on those. This sort of step missed our check against measurements. Against 6 measured segregation enthalpies on Si(001) and Ge(001), r²SCAN+rVV10 was off by 0.29 eV on average (53% of their mean size), and too low in 4. On the same structures the error was 0.30 eV (53%) in HSE06-D3(BJ), 0.26 eV (47%) in rev-vdW-DF2, 0.28 eV (51%) in RPBE. Of 9 differences over 0.3 eV between those cases, r²SCAN+rVV10 had the right sign in 8, and was off by 0.39 eV (72%) on average. The references are all one laboratory's, from growth that may not have reached equilibrium, and no compound was checked. RPBE has no dispersion term, so can put a state that dispersion binds, as it does a large adsorbed molecule, far too high. The methods' agreement is therefore also counted without it. "], "members": [{"member": "(001)-β2(2×4)", "note": "Its own record lists a doubt. The program warned of one of its states in HSE06-D3(BJ).", "r²SCAN+rVV10": -0.18, "HSE06-D3(BJ)": -0.37, "rev-vdW-DF2": 0.0, "RPBE": -0.08}, {"member": "(110)", "note": "The program warned of one of its states in HSE06-D3(BJ).", "r²SCAN+rVV10": -0.06, "HSE06-D3(BJ)": -0.26, "rev-vdW-DF2": 0.15, "RPBE": 0.11}, {"member": "(111)B-2×2", "r²SCAN+rVV10": 0.05, "HSE06-D3(BJ)": 0.05, "rev-vdW-DF2": 0.09, "RPBE": 0.06}], "agreement": {"margin": 0.03, "all methods but RPBE": {"on_each_member's_sign": {"agree": 1, "disagree": 1, "too_close_to_tell": 1}, "on_each_pair's_order": {"agree": 2, "disagree": 1}}, "all methods": {"on_each_member's_sign": {"agree": 1, "disagree": 1, "too_close_to_tell": 1}, "on_each_pair's_order": {"agree": 2, "disagree": 1}}, "HSE06-D3(BJ) against r²SCAN+rVV10": {"on_each_member's_sign": {"agree": 3, "disagree": 0}, "on_each_pair's_order": {"agree": 3, "disagree": 0}, "mean_difference": -0.13, "mean_absolute_difference_as_percent_of_the_mean_size": 134.5, "mean_absolute_difference_in_changes_between_members_as_percent_of_their_mean_size": 87.0}, "rev-vdW-DF2 against r²SCAN+rVV10": {"on_each_member's_sign": {"agree": 1, "disagree": 1, "too_close_to_tell": 1}, "on_each_pair's_order": {"agree": 2, "disagree": 1}, "mean_difference": 0.143, "mean_absolute_difference_as_percent_of_the_mean_size": 148.3, "mean_absolute_difference_in_changes_between_members_as_percent_of_their_mean_size": 73.9}, "RPBE against r²SCAN+rVV10": {"on_each_member's_sign": {"agree": 2, "disagree": 1}, "on_each_pair's_order": {"agree": 2, "disagree": 1}, "mean_difference": 0.0933, "mean_absolute_difference_as_percent_of_the_mean_size": 96.6, "mean_absolute_difference_in_changes_between_members_as_percent_of_their_mean_size": 69.6}}}, {"quantity": "the segregation energy from a deep layer to the lowest site in the second outermost layer of the atoms that it replaces, with any cover left in place, in eV", "methods_and_checks": ["Plane-wave PAW DFT on slabs in the DFT code, with no zero-point terms. The structures were relaxed with r²SCAN+rVV10, and any other method is a single point on those. This sort of step missed our check against measurements. Against 6 measured segregation enthalpies on Si(001) and Ge(001), r²SCAN+rVV10 was off by 0.29 eV on average (53% of their mean size), and too low in 4. On the same structures the error was 0.30 eV (53%) in HSE06-D3(BJ), 0.26 eV (47%) in rev-vdW-DF2, 0.28 eV (51%) in RPBE. Of 9 differences over 0.3 eV between those cases, r²SCAN+rVV10 had the right sign in 8, and was off by 0.39 eV (72%) on average. The references are all one laboratory's, from growth that may not have reached equilibrium, and no compound was checked. RPBE has no dispersion term, so can put a state that dispersion binds, as it does a large adsorbed molecule, far too high. The methods' agreement is therefore also counted without it. "], "members": [{"member": "(001)-β2(2×4)", "note": "Its own record lists a doubt. The program warned of one of its states in HSE06-D3(BJ).", "r²SCAN+rVV10": -0.11, "HSE06-D3(BJ)": -0.27, "rev-vdW-DF2": 0.06, "RPBE": -0.02}, {"member": "(110)", "note": "The program warned of one of its states in HSE06-D3(BJ).", "r²SCAN+rVV10": 0.1, "HSE06-D3(BJ)": 0.09, "rev-vdW-DF2": 0.12, "RPBE": 0.12}, {"member": "(111)B-2×2", "r²SCAN+rVV10": 0.05, "HSE06-D3(BJ)": 0.04, "rev-vdW-DF2": 0.05, "RPBE": 0.04}], "agreement": {"margin": 0.03, "all methods but RPBE": {"on_each_member's_sign": {"agree": 2, "disagree": 1}, "on_each_pair's_order": {"agree": 2, "disagree": 0, "too_close_to_tell": 1}}, "all methods": {"on_each_member's_sign": {"agree": 2, "disagree": 1}, "on_each_pair's_order": {"agree": 2, "disagree": 0, "too_close_to_tell": 1}}, "HSE06-D3(BJ) against r²SCAN+rVV10": {"on_each_member's_sign": {"agree": 3, "disagree": 0}, "on_each_pair's_order": {"agree": 3, "disagree": 0}, "mean_difference": -0.06, "mean_absolute_difference_as_percent_of_the_mean_size": 69.2, "mean_absolute_difference_in_changes_between_members_as_percent_of_their_mean_size": 71.4}, "rev-vdW-DF2 against r²SCAN+rVV10": {"on_each_member's_sign": {"agree": 2, "disagree": 1}, "on_each_pair's_order": {"agree": 2, "disagree": 0, "too_close_to_tell": 1}, "mean_difference": 0.0633, "mean_absolute_difference_as_percent_of_the_mean_size": 73.1, "mean_absolute_difference_in_changes_between_members_as_percent_of_their_mean_size": 81.0}, "RPBE against r²SCAN+rVV10": {"on_each_member's_sign": {"agree": 2, "disagree": 0, "too_close_to_tell": 1}, "on_each_pair's_order": {"agree": 3, "disagree": 0}, "mean_difference": 0.0333, "mean_absolute_difference_as_percent_of_the_mean_size": 46.2, "mean_absolute_difference_in_changes_between_members_as_percent_of_their_mean_size": 47.6}}}]}